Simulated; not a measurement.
{"material": "amorphous Zr₀.₈Ti₀.₂O₂ on GaN", "family": "amorphous insulators on GaN and silicon carbide", "design": {"channel": "GaN", "host": "Zr", "guest": "Ti", "share": 0.2, "nitrogen": 0}, "what": "one periodic stack of amorphous Zr₀.₈Ti₀.₂O₂ and GaN(0001), with two interfaces", "formula": "Ga120Ti7Zr28H18N120O79", "method": "Quenched from the melt with the learned potential PET-MAD, and partly relaxed in r²SCAN with the channel's inner planes held. The barriers use this stack's line-up, HSE06 edges for the channel, and dielectric-dependent PBE0 edges for the vibrating glass. The channel is two mirrored halves, whose backs are capped with hydrogen and face each other across a gap.", "check_against_measurements": {"summary": "Barriers for holes were compared with 18 photoemission values from three groups, mostly of simple oxides on GaN. A change of insulator within one group's values was 0.63 eV off, against 1.03 eV for predicting no change, but among the metal oxides alone it was hardly better than predicting no change. Barriers for electrons failed the same check (1.6 eV off, no better than no change), and oxynitrides, the interface's own dipole and the other properties are unchecked.", "properties": {"barrier for holes": {"bar": "missed, with an error in a change of 0.63 eV, where 0.5 was allowed and predicting no change gives 1.03", "least_change_taken_as_resolved": "0.65 eV"}}, "failed": {"barrier for electrons": "an error in a change of 1.63 eV, against a bar of 0.50 and 1.60 for predicting no change"}}, "known_limit": "Against 12 measured cases on GaN and SiC, ten of this method's conduction edges were within about 0.8 eV, as often high as low. MgO's was about 3 eV too low, and that of an oxide of Al and Ti 1.5 eV too high. So a change in the barrier for electrons between insulators was no better than predicting none.", "caveats": ["By our own rule, a cell is partly crystallised if its cations' strongest Bragg peak is over half a perfect crystal's. Glassy ones have 0.15 to 0.4 of it, and some lie between.", "The hybrid's gaps of these glasses can miss those of real films by about 2 eV either way. Silica's is 9.9 eV against a measured 8.9 (Afanas'ev and Stesmans, 2000), and MgO's barriers on GaN are 2.3 eV for holes and 0.1 for electrons, against a measured 1.2 and 2.8 (Supardan and colleagues, 2019)."], "against_photoemission": "This very pair wasn't compared. In the check's ZrO₂ on GaN, the insulator's conduction edge over the channel's valence edge is 0.32 eV below one group's measured value, and the barrier for holes is 0.75 eV above one group's measured value. This design may miss by another amount.", "quench_ps": 13.8, "partly_crystallised": false, "strongest_bragg_peak_of_the_cations": 0.266, "barriers_ev": {"electrons": 1.278, "holes": 0.851}, "r2scan_gap_at_one_k_point_ev": 2.393, "largest_force_left_ev_angstrom": 0.297, "structure_from_learned_potential": {"lattice_angstrom": [[9.567, 5.524, 0.0], [-9.567, 5.524, 0.0], [0.0, 0.0, 44.513]], "sites_fractional": [["Ga", 0.0047, 0.5078, 0.6299], ["Ga", 0.1671, 0.8371, 0.6298], ["Ga", 0.0019, 0.0026, 0.6295], ["Ga", 0.1705, 0.334, 0.6242], ["Ga", 0.3323, 0.6642, 0.6324], ["Ga", 0.3425, 0.1659, 0.6325], ["Ga", 0.5096, 0.4995, 0.6326], ["Ga", 0.6637, 0.8284, 0.63], ["Ga", 0.5034, 0.9991, 0.6315], ["Ga", 0.6724, 0.3351, 0.6291], ["Ga", 0.837, 0.6734, 0.6297], ["Ga", 0.8324, 0.1636, 0.629], ["N", 0.1709, 0.6709, 0.616], ["N", 0.3374, 0.0003, 0.6161], ["N", 0.1755, 0.1692, 0.6164], ["N", 0.3406, 0.5004, 0.6172], ["N", 0.4969, 0.8293, 0.6164], ["N", 0.5034, 0.3332, 0.6162], ["N", 0.6663, 0.6652, 0.6154], ["N", 0.8319, 0.9975, 0.6156], ["N", 0.6675, 0.1655, 0.6153], ["N", 0.8376, 0.5054, 0.6156], ["N", 0.0033, 0.8375, 0.6145], ["N", 0.0023, 0.3348, 0.6165], ["Ga", 0.1678, 0.6679, 0.5722], ["Ga", 0.3342, 0.0002, 0.5724], ["Ga", 0.1684, 0.1655, 0.5717], ["Ga", 0.3367, 0.5022, 0.5721], ["Ga", 0.4993, 0.833, 0.5726], ["Ga", 0.4999, 0.3333, 0.5725], ["Ga", 0.6665, 0.6663, 0.572], ["Ga", 0.8327, 0.9989, 0.5719], ["Ga", 0.6656, 0.1659, 0.5718], ["Ga", 0.8336, 0.5011, 0.572], ["Ga", 0.0004, 0.8334, 0.5716], ["Ga", 0.999, 0.3336, 0.5715], ["N", 0.0, 0.5, 0.5576], ["N", 0.1667, 0.8333, 0.5576], ["N", 0.0, 0.0, 0.5576], ["N", 0.1667, 0.3333, 0.5576], ["N", 0.3333, 0.6667, 0.5576], ["N", 0.3333, 0.1667, 0.5576], ["N", 0.5, 0.5, 0.5576], ["N", 0.6667, 0.8333, 0.5576], ["N", 0.5, 0.0, 0.5576], ["N", 0.6667, 0.3333, 0.5576], ["N", 0.8333, 0.6667, 0.5576], ["N", 0.8333, 0.1667, 0.5576], ["Ga", 0.0, 0.5, 0.5136], ["Ga", 0.1667, 0.8333, 0.5136], ["Ga", 0.0, 0.0, 0.5136], ["Ga", 0.1667, 0.3333, 0.5136], ["Ga", 0.3333, 0.6667, 0.5136], ["Ga", 0.3333, 0.1667, 0.5136], ["Ga", 0.5, 0.5, 0.5136], ["Ga", 0.6667, 0.8333, 0.5136], ["Ga", 0.5, 0.0, 0.5136], ["Ga", 0.6667, 0.3333, 0.5136], ["Ga", 0.8333, 0.6667, 0.5136], ["Ga", 0.8333, 0.1667, 0.5136], ["N", 0.1667, 0.6667, 0.4993], ["N", 0.3333, 1.0, 0.4993], ["N", 0.1667, 0.1667, 0.4993], ["N", 0.3333, 0.5, 0.4993], ["N", 0.5, 0.8333, 0.4993], ["N", 0.5, 0.3333, 0.4993], ["N", 0.6667, 0.6667, 0.4993], ["N", 0.8333, 1.0, 0.4993], ["N", 0.6667, 0.1667, 0.4993], ["N", 0.8333, 0.5, 0.4993], ["N", 0.0, 0.8333, 0.4993], ["N", 1.0, 0.3333, 0.4993], ["Ga", 0.1667, 0.6667, 0.4553], ["Ga", 0.3333, 1.0, 0.4553], ["Ga", 0.1667, 0.1667, 0.4553], ["Ga", 0.3333, 0.5, 0.4553], ["Ga", 0.5, 0.8333, 0.4553], ["Ga", 0.5, 0.3333, 0.4553], ["Ga", 0.6667, 0.6667, 0.4553], ["Ga", 0.8333, 1.0, 0.4553], ["Ga", 0.6667, 0.1667, 0.4553], ["Ga", 0.8333, 0.5, 0.4553], ["Ga", 0.0, 0.8333, 0.4553], ["Ga", 1.0, 0.3333, 0.4553], ["N", 0.0, 0.5, 0.4409], ["N", 0.1667, 0.8333, 0.4409], ["N", 0.0, 0.0, 0.4409], ["N", 0.1667, 0.3333, 0.4409], ["N", 0.3333, 0.6667, 0.4409], ["N", 0.3333, 0.1667, 0.4409], ["N", 0.5, 0.5, 0.4409], ["N", 0.6667, 0.8333, 0.4409], ["N", 0.5, 0.0, 0.4409], ["N", 0.6667, 0.3333, 0.4409], ["N", 0.8333, 0.6667, 0.4409], ["N", 0.8333, 0.1667, 0.4409], ["Ga", 0.0, 0.5, 0.3969], ["Ga", 0.1667, 0.8333, 0.3969], ["Ga", 0.0, 0.0, 0.3969], ["Ga", 0.1667, 0.3333, 0.3969], ["Ga", 0.3333, 0.6667, 0.3969], ["Ga", 0.3333, 0.1667, 0.3969], ["Ga", 0.5, 0.5, 0.3969], ["Ga", 0.6667, 0.8333, 0.3969], ["Ga", 0.5, 0.0, 0.3969], ["Ga", 0.6667, 0.3333, 0.3969], ["Ga", 0.8333, 0.6667, 0.3969], ["Ga", 0.8333, 0.1667, 0.3969], ["N", 0.1667, 0.6667, 0.3826], ["N", 0.3333, 1.0, 0.3826], ["N", 0.1667, 0.1667, 0.3826], ["N", 0.3333, 0.5, 0.3826], ["N", 0.5, 0.8333, 0.3826], ["N", 0.5, 0.3333, 0.3826], ["N", 0.6667, 0.6667, 0.3826], ["N", 0.8333, 1.0, 0.3826], ["N", 0.6667, 0.1667, 0.3826], ["N", 0.8333, 0.5, 0.3826], ["N", 0.0, 0.8333, 0.3826], ["N", 1.0, 0.3333, 0.3826], ["H", 0.3333, 1.0, 0.3596], ["H", 0.1667, 0.1667, 0.3596], ["H", 0.3333, 0.5, 0.3596], ["H", 0.5, 0.8333, 0.3596], ["H", 0.6667, 0.6667, 0.3596], ["H", 0.6667, 0.1667, 0.3596], ["H", 0.8333, 0.5, 0.3596], ["H", 0.0, 0.8333, 0.3596], ["H", 1.0, 0.3333, 0.3596], ["Ga", 0.9962, 0.5009, 0.0007], ["Ga", 0.1668, 0.836, 0.9991], ["Ga", 0.9954, 0.9945, 0.9975], ["Ga", 0.1659, 0.3379, 0.998], ["Ga", 0.3297, 0.6645, 0.0025], ["Ga", 0.3299, 0.1688, 0.9984], ["Ga", 0.4983, 0.4998, 0.0011], ["Ga", 0.6602, 0.8307, 0.0001], ["Ga", 0.4971, 0.0005, 0.002], ["Ga", 0.664, 0.3329, 0.0014], ["Ga", 0.8316, 0.6648, 0.0025], ["Ga", 0.8318, 0.1668, 0.0011], ["N", 0.1629, 0.6682, 0.0146], ["N", 0.3319, 0.0039, 0.0143], ["N", 0.1596, 0.1657, 0.0123], ["N", 0.3309, 0.4985, 0.0154], ["N", 0.4978, 0.8333, 0.0152], ["N", 0.4964, 0.331, 0.0146], ["N", 0.6647, 0.6674, 0.0148], ["N", 0.8308, 0.9972, 0.0131], ["N", 0.665, 0.1664, 0.0155], ["N", 0.8306, 0.4985, 0.0156], ["N", 0.9989, 0.8332, 0.0144], ["N", 0.9992, 0.3346, 0.0139], ["Ga", 0.1659, 0.6674, 0.0584], ["Ga", 0.3329, 0.0009, 0.0581], ["Ga", 0.1655, 0.1665, 0.0571], ["Ga", 0.3327, 0.4991, 0.0586], ["Ga", 0.5002, 0.8335, 0.0588], ["Ga", 0.4991, 0.3324, 0.0583], ["Ga", 0.6662, 0.6667, 0.0586], ["Ga", 0.8336, 0.9994, 0.0577], ["Ga", 0.6666, 0.1668, 0.0588], ["Ga", 0.8332, 0.4996, 0.059], ["Ga", 0.0006, 0.8341, 0.0581], ["Ga", 0.0007, 0.3338, 0.058], ["N", 0.0, 0.5, 0.0727], ["N", 0.1667, 0.8333, 0.0727], ["N", 0.0, 0.0, 0.0727], ["N", 0.1667, 0.3333, 0.0727], ["N", 0.3333, 0.6667, 0.0727], ["N", 0.3333, 0.1667, 0.0727], ["N", 0.5, 0.5, 0.0727], ["N", 0.6667, 0.8333, 0.0727], ["N", 0.5, 0.0, 0.0727], ["N", 0.6667, 0.3333, 0.0727], ["N", 0.8333, 0.6667, 0.0727], ["N", 0.8333, 0.1667, 0.0727], ["Ga", 0.0, 0.5, 0.1167], ["Ga", 0.1667, 0.8333, 0.1167], ["Ga", 0.0, 0.0, 0.1167], ["Ga", 0.1667, 0.3333, 0.1167], ["Ga", 0.3333, 0.6667, 0.1167], ["Ga", 0.3333, 0.1667, 0.1167], ["Ga", 0.5, 0.5, 0.1167], ["Ga", 0.6667, 0.8333, 0.1167], ["Ga", 0.5, 0.0, 0.1167], ["Ga", 0.6667, 0.3333, 0.1167], ["Ga", 0.8333, 0.6667, 0.1167], ["Ga", 0.8333, 0.1667, 0.1167], ["N", 0.1667, 0.6667, 0.1311], ["N", 0.3333, 1.0, 0.1311], ["N", 0.1667, 0.1667, 0.1311], ["N", 0.3333, 0.5, 0.1311], ["N", 0.5, 0.8333, 0.1311], ["N", 0.5, 0.3333, 0.1311], ["N", 0.6667, 0.6667, 0.1311], ["N", 0.8333, 1.0, 0.1311], ["N", 0.6667, 0.1667, 0.1311], ["N", 0.8333, 0.5, 0.1311], ["N", 0.0, 0.8333, 0.1311], ["N", 1.0, 0.3333, 0.1311], ["Ga", 0.1667, 0.6667, 0.175], ["Ga", 0.3333, 1.0, 0.175], ["Ga", 0.1667, 0.1667, 0.175], ["Ga", 0.3333, 0.5, 0.175], ["Ga", 0.5, 0.8333, 0.175], ["Ga", 0.5, 0.3333, 0.175], ["Ga", 0.6667, 0.6667, 0.175], ["Ga", 0.8333, 1.0, 0.175], ["Ga", 0.6667, 0.1667, 0.175], ["Ga", 0.8333, 0.5, 0.175], ["Ga", 0.0, 0.8333, 0.175], ["Ga", 1.0, 0.3333, 0.175], ["N", 0.0, 0.5, 0.1894], ["N", 0.1667, 0.8333, 0.1894], ["N", 0.0, 0.0, 0.1894], ["N", 0.1667, 0.3333, 0.1894], ["N", 0.3333, 0.6667, 0.1894], ["N", 0.3333, 0.1667, 0.1894], ["N", 0.5, 0.5, 0.1894], ["N", 0.6667, 0.8333, 0.1894], ["N", 0.5, 0.0, 0.1894], ["N", 0.6667, 0.3333, 0.1894], ["N", 0.8333, 0.6667, 0.1894], ["N", 0.8333, 0.1667, 0.1894], ["Ga", 0.0, 0.5, 0.2334], ["Ga", 0.1667, 0.8333, 0.2334], ["Ga", 0.0, 0.0, 0.2334], ["Ga", 0.1667, 0.3333, 0.2334], ["Ga", 0.3333, 0.6667, 0.2334], ["Ga", 0.3333, 0.1667, 0.2334], ["Ga", 0.5, 0.5, 0.2334], ["Ga", 0.6667, 0.8333, 0.2334], ["Ga", 0.5, 0.0, 0.2334], ["Ga", 0.6667, 0.3333, 0.2334], ["Ga", 0.8333, 0.6667, 0.2334], ["Ga", 0.8333, 0.1667, 0.2334], ["N", 0.1667, 0.6667, 0.2478], ["N", 0.3333, 1.0, 0.2478], ["N", 0.1667, 0.1667, 0.2478], ["N", 0.3333, 0.5, 0.2478], ["N", 0.5, 0.8333, 0.2478], ["N", 0.5, 0.3333, 0.2478], ["N", 0.6667, 0.6667, 0.2478], ["N", 0.8333, 1.0, 0.2478], ["N", 0.6667, 0.1667, 0.2478], ["N", 0.8333, 0.5, 0.2478], ["N", 0.0, 0.8333, 0.2478], ["N", 1.0, 0.3333, 0.2478], ["H", 0.3333, 1.0, 0.2707], ["H", 0.1667, 0.1667, 0.2707], ["H", 0.3333, 0.5, 0.2707], ["H", 0.5, 0.8333, 0.2707], ["H", 0.6667, 0.6667, 0.2707], ["H", 0.6667, 0.1667, 0.2707], ["H", 0.8333, 0.5, 0.2707], ["H", 0.0, 0.8333, 0.2707], ["H", 1.0, 0.3333, 0.2707], ["Zr", 0.1757, 0.0049, 0.9299], ["O", 0.6314, 0.018, 0.912], ["O", 0.6962, 0.3401, 0.6699], ["O", 0.5044, 0.984, 0.673], ["Zr", 0.4704, 0.8252, 0.9333], ["O", 0.5479, 0.496, 0.6736], ["O", 0.7035, 0.3322, 0.725], ["O", 0.9338, 0.6655, 0.7863], ["Zr", 0.1554, 0.5287, 0.9308], ["Zr", 0.0301, 0.3185, 0.7533], ["Zr", 0.8834, 0.3427, 0.8759], ["O", 0.278, 0.9233, 0.8471], ["O", 0.2181, 0.7294, 0.8046], ["Ti", 0.0887, 0.2327, 0.8766], ["Zr", 0.5351, 0.328, 0.7003], ["O", 0.11, 0.1846, 0.8355], ["O", 0.7649, 0.851, 0.7844], ["O", 0.7357, 0.618, 0.8381], ["Zr", 0.0045, 0.887, 0.6967], ["O", 0.0026, 0.6914, 0.8454], ["O", 0.1623, 0.8629, 0.671], ["O", 0.1813, 0.8791, 0.9592], ["O", 0.5495, 0.0507, 0.8554], ["O", 0.7433, 0.3875, 0.7837], ["Zr", 0.826, 0.5387, 0.7481], ["O", 0.5178, 0.4115, 0.902], ["O", 0.2744, 0.7442, 0.9123], ["O", 0.5122, 0.8059, 0.8406], ["O", 0.8439, 0.7211, 0.6692], ["O", 0.7263, 0.3951, 0.8577], ["O", 0.6799, 0.3314, 0.9601], ["O", 0.0491, 0.3571, 0.9005], ["Zr", 0.8581, 0.3415, 0.6955], ["O", 0.0066, 0.5156, 0.6711], ["O", 0.1634, 0.1732, 0.9052], ["O", 0.5813, 0.0694, 0.7931], ["O", 0.6383, 0.8136, 0.6713], ["O", 0.0159, 0.9182, 0.8334], ["O", 0.3261, 0.6754, 0.9617], ["Zr", 0.928, 0.0148, 0.8033], ["O", 0.1765, 0.2697, 0.7585], ["Zr", 0.309, 0.3365, 0.8254], ["Zr", 0.4281, 0.9079, 0.8136], ["Zr", 0.6087, 0.724, 0.8096], ["O", 0.2723, 0.769, 0.7169], ["O", 0.9973, 0.5567, 0.9015], ["O", 0.3052, 0.1836, 0.9568], ["Zr", 0.8782, 0.79, 0.8642], ["O", 0.8703, 0.1564, 0.8675], ["O", 0.2597, 0.5377, 0.7403], ["O", 0.4395, 0.268, 0.8503], ["Zr", 0.8383, 0.5086, 0.8193], ["O", 0.4554, 0.1209, 0.7326], ["O", 0.2508, 0.3925, 0.8667], ["Zr", 0.34, 0.9673, 0.6981], ["O", 0.9923, 0.5134, 0.9586], ["O", 0.4891, 0.4854, 0.9606], ["O", 0.8223, 0.6515, 0.9607], ["Zr", 0.6403, 0.1564, 0.7538], ["O", 0.0646, 0.3627, 0.705], ["Ti", 0.4137, 0.0909, 0.8654], ["Zr", 0.3888, 0.4499, 0.7538], ["O", 0.7535, 0.3084, 0.9109], ["O", 0.6425, 0.812, 0.9571], ["O", 0.1843, 0.3798, 0.9568], ["O", 0.3746, 0.2832, 0.7879], ["O", 0.5345, 0.7647, 0.895], ["O", 0.2839, 0.6051, 0.6717], ["O", 0.5216, 0.6652, 0.7272], ["Zr", 0.3517, 0.3689, 0.932], ["O", 0.8774, 0.7143, 0.7249], ["O", 0.9689, 0.5051, 0.7276], ["O", 0.9745, 0.9553, 0.9548], ["O", 0.4704, 0.7819, 0.7853], ["O", 0.8207, 0.9026, 0.7131], ["O", 0.3547, 0.0545, 0.9026], ["Zr", 0.2668, 0.1202, 0.7585], ["O", 0.0726, 0.9898, 0.7788], ["O", 0.1812, 0.9881, 0.7219], ["O", 0.9157, 0.1669, 0.7841], ["O", 0.6305, 0.5062, 0.7295], ["Ti", 0.3819, 0.6028, 0.8723], ["O", 0.0173, 0.0304, 0.6695], ["Zr", 0.1504, 0.7468, 0.8782], ["O", 0.3351, 0.5358, 0.912], ["Ti", 0.5872, 0.4465, 0.8654], ["O", 0.8152, 0.1663, 0.9597], ["O", 0.3711, 0.2985, 0.7264], ["O", 0.2739, 0.4811, 0.8061], ["Ti", 0.6752, 0.1616, 0.9409], ["O", 0.5342, 0.5556, 0.785], ["Zr", 0.7133, 0.9879, 0.6979], ["Zr", 0.672, 0.95, 0.8711], ["O", 0.0598, 0.8551, 0.8964], ["O", 0.5119, 0.0036, 0.9602], ["Zr", 0.8263, 0.5061, 0.9319], ["O", 0.8194, 0.1863, 0.73], ["O", 0.2997, 0.9814, 0.7869], ["O", 0.4877, 0.5413, 0.8487], ["O", 0.8214, 0.8976, 0.896], ["Ti", 0.1513, 0.543, 0.8138], ["Zr", 0.1044, 0.8435, 0.8045], ["Zr", 0.4179, 0.752, 0.7422], ["O", 0.975, 0.4443, 0.8371], ["Ti", 0.1591, 0.5573, 0.7012], ["O", 0.817, 0.1593, 0.6706], ["Zr", 0.6885, 0.6795, 0.7023], ["Zr", 0.7979, 0.799, 0.9347], ["O", 0.0423, 0.4649, 0.7823], ["O", 0.2396, 0.627, 0.8581], ["O", 0.5711, 0.9588, 0.7311], ["O", 0.3862, 0.1627, 0.6729], ["O", 0.7751, 0.8877, 0.8408], ["O", 0.7867, 0.6394, 0.9035]]}, "structure_after_r2scan": {"lattice_angstrom": [[9.567, 5.524, 0.0], [-9.567, 5.524, 0.0], [0.0, 0.0, 44.513]], "sites_fractional": [["Ga", 0.0049, 0.5065, 0.6296], ["Ga", 0.1672, 0.8361, 0.6291], ["Ga", 0.9962, 0.9996, 0.6317], ["Ga", 0.1694, 0.3333, 0.6254], ["Ga", 0.334, 0.6636, 0.632], ["Ga", 0.3444, 0.1654, 0.6331], ["Ga", 0.5086, 0.4955, 0.6331], ["Ga", 0.6637, 0.8274, 0.6302], ["Ga", 0.5012, 0.9967, 0.6296], ["Ga", 0.6727, 0.3332, 0.6294], ["Ga", 0.8365, 0.6702, 0.6301], ["Ga", 0.8313, 0.1622, 0.6272], ["N", 0.1716, 0.6699, 0.6159], ["N", 0.3355, 0.0002, 0.6153], ["N", 0.1715, 0.1654, 0.6184], ["N", 0.3401, 0.4978, 0.6171], ["N", 0.4981, 0.8272, 0.6159], ["N", 0.504, 0.3314, 0.6161], ["N", 0.666, 0.6632, 0.6159], ["N", 0.831, 0.9955, 0.6151], ["N", 0.6662, 0.1643, 0.6146], ["N", 0.8376, 0.5035, 0.6156], ["N", 0.0016, 0.8374, 0.6153], ["N", 0.0024, 0.3344, 0.6158], ["Ga", 0.1679, 0.6678, 0.5722], ["Ga", 0.3338, 0.0005, 0.5722], ["Ga", 0.1677, 0.1646, 0.5726], ["Ga", 0.3365, 0.5015, 0.5723], ["Ga", 0.4998, 0.8325, 0.5723], ["Ga", 0.5002, 0.3332, 0.5726], ["Ga", 0.6664, 0.666, 0.5724], ["Ga", 0.8327, 0.9983, 0.5718], ["Ga", 0.6655, 0.1662, 0.5715], ["Ga", 0.8336, 0.5009, 0.572], ["Ga", 0.9999, 0.8337, 0.572], ["Ga", 0.9996, 0.3339, 0.5713], ["N", 0.0, 0.5, 0.5576], ["N", 0.1667, 0.8333, 0.5576], ["N", 0.0, 0.0, 0.5576], ["N", 0.1667, 0.3333, 0.5576], ["N", 0.3333, 0.6667, 0.5576], ["N", 0.3333, 0.1667, 0.5576], ["N", 0.5, 0.5, 0.5576], ["N", 0.6667, 0.8333, 0.5576], ["N", 0.5, 0.0, 0.5576], ["N", 0.6667, 0.3333, 0.5576], ["N", 0.8333, 0.6667, 0.5576], ["N", 0.8333, 0.1667, 0.5576], ["Ga", 0.0, 0.5, 0.5136], ["Ga", 0.1667, 0.8333, 0.5136], ["Ga", 0.0, 0.0, 0.5136], ["Ga", 0.1667, 0.3333, 0.5136], ["Ga", 0.3333, 0.6667, 0.5136], ["Ga", 0.3333, 0.1667, 0.5136], ["Ga", 0.5, 0.5, 0.5136], ["Ga", 0.6667, 0.8333, 0.5136], ["Ga", 0.5, 0.0, 0.5136], ["Ga", 0.6667, 0.3333, 0.5136], ["Ga", 0.8333, 0.6667, 0.5136], ["Ga", 0.8333, 0.1667, 0.5136], ["N", 0.1667, 0.6667, 0.4993], ["N", 0.3333, 1.0, 0.4993], ["N", 0.1667, 0.1667, 0.4993], ["N", 0.3333, 0.5, 0.4993], ["N", 0.5, 0.8333, 0.4993], ["N", 0.5, 0.3333, 0.4993], ["N", 0.6667, 0.6667, 0.4993], ["N", 0.8333, 1.0, 0.4993], ["N", 0.6667, 0.1667, 0.4993], ["N", 0.8333, 0.5, 0.4993], ["N", 0.0, 0.8333, 0.4993], ["N", 1.0, 0.3333, 0.4993], ["Ga", 0.1667, 0.6667, 0.4553], ["Ga", 0.3333, 1.0, 0.4553], ["Ga", 0.1667, 0.1667, 0.4553], ["Ga", 0.3333, 0.5, 0.4553], ["Ga", 0.5, 0.8333, 0.4553], ["Ga", 0.5, 0.3333, 0.4553], ["Ga", 0.6667, 0.6667, 0.4553], ["Ga", 0.8333, 1.0, 0.4553], ["Ga", 0.6667, 0.1667, 0.4553], ["Ga", 0.8333, 0.5, 0.4553], ["Ga", 0.0, 0.8333, 0.4553], ["Ga", 1.0, 0.3333, 0.4553], ["N", 0.0, 0.5, 0.4409], ["N", 0.1667, 0.8333, 0.4409], ["N", 0.0, 0.0, 0.4409], ["N", 0.1667, 0.3333, 0.4409], ["N", 0.3333, 0.6667, 0.4409], ["N", 0.3333, 0.1667, 0.4409], ["N", 0.5, 0.5, 0.4409], ["N", 0.6667, 0.8333, 0.4409], ["N", 0.5, 0.0, 0.4409], ["N", 0.6667, 0.3333, 0.4409], ["N", 0.8333, 0.6667, 0.4409], ["N", 0.8333, 0.1667, 0.4409], ["Ga", 0.0, 0.5, 0.3969], ["Ga", 0.1667, 0.8333, 0.3969], ["Ga", 0.0, 0.0, 0.3969], ["Ga", 0.1667, 0.3333, 0.3969], ["Ga", 0.3333, 0.6667, 0.3969], ["Ga", 0.3333, 0.1667, 0.3969], ["Ga", 0.5, 0.5, 0.3969], ["Ga", 0.6667, 0.8333, 0.3969], ["Ga", 0.5, 0.0, 0.3969], ["Ga", 0.6667, 0.3333, 0.3969], ["Ga", 0.8333, 0.6667, 0.3969], ["Ga", 0.8333, 0.1667, 0.3969], ["N", 0.1667, 0.6667, 0.3826], ["N", 0.3333, 1.0, 0.3826], ["N", 0.1667, 0.1667, 0.3826], ["N", 0.3333, 0.5, 0.3826], ["N", 0.5, 0.8333, 0.3826], ["N", 0.5, 0.3333, 0.3826], ["N", 0.6667, 0.6667, 0.3826], ["N", 0.8333, 1.0, 0.3826], ["N", 0.6667, 0.1667, 0.3826], ["N", 0.8333, 0.5, 0.3826], ["N", 0.0, 0.8333, 0.3826], ["N", 1.0, 0.3333, 0.3826], ["H", 0.3333, 1.0, 0.3596], ["H", 0.1667, 0.1667, 0.3596], ["H", 0.3333, 0.5, 0.3596], ["H", 0.5, 0.8333, 0.3596], ["H", 0.6667, 0.6667, 0.3596], ["H", 0.6667, 0.1667, 0.3596], ["H", 0.8333, 0.5, 0.3596], ["H", 0.0, 0.8333, 0.3596], ["H", 1.0, 0.3333, 0.3596], ["Ga", 0.9962, 0.502, 0.0007], ["Ga", 0.1668, 0.8367, 0.9992], ["Ga", 0.9958, 0.9954, 0.9975], ["Ga", 0.1658, 0.3391, 0.9981], ["Ga", 0.3299, 0.6661, 0.0024], ["Ga", 0.3303, 0.1698, 0.9984], ["Ga", 0.4978, 0.5003, 0.0011], ["Ga", 0.6604, 0.8314, 0.9998], ["Ga", 0.4975, 0.0016, 0.0017], ["Ga", 0.6642, 0.3337, 0.0012], ["Ga", 0.8317, 0.6656, 0.0023], ["Ga", 0.8319, 0.1675, 0.0009], ["N", 0.1629, 0.669, 0.0148], ["N", 0.3324, 0.005, 0.0143], ["N", 0.1601, 0.1669, 0.0123], ["N", 0.331, 0.5, 0.0154], ["N", 0.4984, 0.8346, 0.0151], ["N", 0.4967, 0.3319, 0.0146], ["N", 0.6647, 0.6681, 0.0147], ["N", 0.831, 0.9979, 0.013], ["N", 0.6656, 0.1672, 0.0154], ["N", 0.8305, 0.4993, 0.0156], ["N", 0.999, 0.834, 0.0145], ["N", 0.9989, 0.3354, 0.0139], ["Ga", 0.1658, 0.6674, 0.0584], ["Ga", 0.3331, 0.0011, 0.058], ["Ga", 0.1655, 0.1667, 0.057], ["Ga", 0.3327, 0.4994, 0.0586], ["Ga", 0.5003, 0.8337, 0.0587], ["Ga", 0.4992, 0.3325, 0.0582], ["Ga", 0.6661, 0.6669, 0.0585], ["Ga", 0.8335, 0.9994, 0.0576], ["Ga", 0.6666, 0.1669, 0.0587], ["Ga", 0.8331, 0.4997, 0.0589], ["Ga", 0.0005, 0.8341, 0.0581], ["Ga", 0.0006, 0.3339, 0.058], ["N", 0.0, 0.5, 0.0727], ["N", 0.1667, 0.8333, 0.0727], ["N", 0.0, 0.0, 0.0727], ["N", 0.1667, 0.3333, 0.0727], ["N", 0.3333, 0.6667, 0.0727], ["N", 0.3333, 0.1667, 0.0727], ["N", 0.5, 0.5, 0.0727], ["N", 0.6667, 0.8333, 0.0727], ["N", 0.5, 0.0, 0.0727], ["N", 0.6667, 0.3333, 0.0727], ["N", 0.8333, 0.6667, 0.0727], ["N", 0.8333, 0.1667, 0.0727], ["Ga", 0.0, 0.5, 0.1167], ["Ga", 0.1667, 0.8333, 0.1167], ["Ga", 0.0, 0.0, 0.1167], ["Ga", 0.1667, 0.3333, 0.1167], ["Ga", 0.3333, 0.6667, 0.1167], ["Ga", 0.3333, 0.1667, 0.1167], ["Ga", 0.5, 0.5, 0.1167], ["Ga", 0.6667, 0.8333, 0.1167], ["Ga", 0.5, 0.0, 0.1167], ["Ga", 0.6667, 0.3333, 0.1167], ["Ga", 0.8333, 0.6667, 0.1167], ["Ga", 0.8333, 0.1667, 0.1167], ["N", 0.1667, 0.6667, 0.1311], ["N", 0.3333, 1.0, 0.1311], ["N", 0.1667, 0.1667, 0.1311], ["N", 0.3333, 0.5, 0.1311], ["N", 0.5, 0.8333, 0.1311], ["N", 0.5, 0.3333, 0.1311], ["N", 0.6667, 0.6667, 0.1311], ["N", 0.8333, 1.0, 0.1311], ["N", 0.6667, 0.1667, 0.1311], ["N", 0.8333, 0.5, 0.1311], ["N", 0.0, 0.8333, 0.1311], ["N", 1.0, 0.3333, 0.1311], ["Ga", 0.1667, 0.6667, 0.175], ["Ga", 0.3333, 1.0, 0.175], ["Ga", 0.1667, 0.1667, 0.175], ["Ga", 0.3333, 0.5, 0.175], ["Ga", 0.5, 0.8333, 0.175], ["Ga", 0.5, 0.3333, 0.175], ["Ga", 0.6667, 0.6667, 0.175], ["Ga", 0.8333, 1.0, 0.175], ["Ga", 0.6667, 0.1667, 0.175], ["Ga", 0.8333, 0.5, 0.175], ["Ga", 0.0, 0.8333, 0.175], ["Ga", 1.0, 0.3333, 0.175], ["N", 0.0, 0.5, 0.1894], ["N", 0.1667, 0.8333, 0.1894], ["N", 0.0, 0.0, 0.1894], ["N", 0.1667, 0.3333, 0.1894], ["N", 0.3333, 0.6667, 0.1894], ["N", 0.3333, 0.1667, 0.1894], ["N", 0.5, 0.5, 0.1894], ["N", 0.6667, 0.8333, 0.1894], ["N", 0.5, 0.0, 0.1894], ["N", 0.6667, 0.3333, 0.1894], ["N", 0.8333, 0.6667, 0.1894], ["N", 0.8333, 0.1667, 0.1894], ["Ga", 0.0, 0.5, 0.2334], ["Ga", 0.1667, 0.8333, 0.2334], ["Ga", 0.0, 0.0, 0.2334], ["Ga", 0.1667, 0.3333, 0.2334], ["Ga", 0.3333, 0.6667, 0.2334], ["Ga", 0.3333, 0.1667, 0.2334], ["Ga", 0.5, 0.5, 0.2334], ["Ga", 0.6667, 0.8333, 0.2334], ["Ga", 0.5, 0.0, 0.2334], ["Ga", 0.6667, 0.3333, 0.2334], ["Ga", 0.8333, 0.6667, 0.2334], ["Ga", 0.8333, 0.1667, 0.2334], ["N", 0.1667, 0.6667, 0.2478], ["N", 0.3333, 1.0, 0.2478], ["N", 0.1667, 0.1667, 0.2478], ["N", 0.3333, 0.5, 0.2478], ["N", 0.5, 0.8333, 0.2478], ["N", 0.5, 0.3333, 0.2478], ["N", 0.6667, 0.6667, 0.2478], ["N", 0.8333, 1.0, 0.2478], ["N", 0.6667, 0.1667, 0.2478], ["N", 0.8333, 0.5, 0.2478], ["N", 0.0, 0.8333, 0.2478], ["N", 1.0, 0.3333, 0.2478], ["H", 0.3333, 1.0, 0.2707], ["H", 0.1667, 0.1667, 0.2707], ["H", 0.3333, 0.5, 0.2707], ["H", 0.5, 0.8333, 0.2707], ["H", 0.6667, 0.6667, 0.2707], ["H", 0.6667, 0.1667, 0.2707], ["H", 0.8333, 0.5, 0.2707], ["H", 0.0, 0.8333, 0.2707], ["H", 1.0, 0.3333, 0.2707], ["Zr", 0.1793, 0.0048, 0.93], ["O", 0.6303, 0.0189, 0.9116], ["O", 0.7037, 0.3336, 0.6699], ["O", 0.4844, 0.9711, 0.6697], ["Zr", 0.4723, 0.8265, 0.9329], ["O", 0.5485, 0.4843, 0.6736], ["O", 0.7179, 0.3075, 0.7262], ["O", 0.9476, 0.669, 0.7873], ["Zr", 0.1561, 0.5325, 0.9312], ["Zr", 0.0379, 0.3151, 0.7516], ["Zr", 0.887, 0.3474, 0.8758], ["O", 0.2814, 0.9209, 0.8459], ["O", 0.2207, 0.724, 0.805], ["Ti", 0.0857, 0.2304, 0.8785], ["Zr", 0.5478, 0.3139, 0.7018], ["O", 0.107, 0.1842, 0.8378], ["O", 0.7695, 0.8498, 0.7846], ["O", 0.7355, 0.6264, 0.8383], ["Zr", 0.0093, 0.8656, 0.6987], ["O", 0.004, 0.6956, 0.8465], ["O", 0.1608, 0.8598, 0.67], ["O", 0.1811, 0.8767, 0.9593], ["O", 0.5544, 0.0528, 0.8539], ["O", 0.7446, 0.4067, 0.7858], ["Zr", 0.854, 0.5289, 0.7494], ["O", 0.5153, 0.4074, 0.903], ["O", 0.2773, 0.7458, 0.9119], ["O", 0.5185, 0.808, 0.8385], ["O", 0.8463, 0.7026, 0.6704], ["O", 0.7288, 0.4023, 0.8595], ["O", 0.6807, 0.3317, 0.96], ["O", 0.0505, 0.36, 0.9011], ["Zr", 0.8665, 0.3298, 0.6935], ["O", 0.0107, 0.5099, 0.6707], ["O", 0.1606, 0.1704, 0.9072], ["O", 0.5901, 0.0575, 0.7894], ["O", 0.6573, 0.8168, 0.6719], ["O", 0.0215, 0.9211, 0.8336], ["O", 0.3259, 0.6797, 0.9618], ["Zr", 0.9337, 0.013, 0.8033], ["O", 0.1772, 0.2557, 0.753], ["Zr", 0.307, 0.3339, 0.8281], ["Zr", 0.4325, 0.9016, 0.8109], ["Zr", 0.6146, 0.7216, 0.8099], ["O", 0.2865, 0.7693, 0.717], ["O", 0.0003, 0.5607, 0.9018], ["O", 0.3074, 0.1833, 0.9569], ["Zr", 0.8833, 0.7967, 0.8647], ["O", 0.8695, 0.1594, 0.8685], ["O", 0.259, 0.5289, 0.7397], ["O", 0.4422, 0.2672, 0.8513], ["Zr", 0.8379, 0.519, 0.8207], ["O", 0.467, 0.102, 0.7303], ["O", 0.2526, 0.3878, 0.8699], ["Zr", 0.341, 0.958, 0.6971], ["O", 0.9927, 0.5144, 0.9589], ["O", 0.4853, 0.4838, 0.9607], ["O", 0.8219, 0.6517, 0.9608], ["Zr", 0.6489, 0.1186, 0.7486], ["O", 0.0813, 0.3519, 0.7], ["Ti", 0.4159, 0.088, 0.8643], ["Zr", 0.3805, 0.4392, 0.7572], ["O", 0.7577, 0.3106, 0.9111], ["O", 0.6437, 0.8133, 0.957], ["O", 0.1828, 0.3807, 0.9571], ["O", 0.354, 0.2691, 0.7907], ["O", 0.5355, 0.7679, 0.8941], ["O", 0.2974, 0.608, 0.6715], ["O", 0.5175, 0.6263, 0.7277], ["Zr", 0.348, 0.3683, 0.9321], ["O", 0.9298, 0.7057, 0.7261], ["O", 0.9849, 0.4774, 0.7273], ["O", 0.9756, 0.9548, 0.9553], ["O", 0.4702, 0.7728, 0.7819], ["O", 0.8272, 0.8617, 0.7182], ["O", 0.3537, 0.0475, 0.9016], ["Zr", 0.2735, 0.1138, 0.7586], ["O", 0.0797, 0.9877, 0.7791], ["O", 0.1896, 0.9959, 0.7204], ["O", 0.9275, 0.1681, 0.7835], ["O", 0.6769, 0.5027, 0.7258], ["Ti", 0.3816, 0.6021, 0.8733], ["O", 0.9696, 0.0031, 0.6725], ["Zr", 0.154, 0.7498, 0.8783], ["O", 0.3386, 0.5421, 0.9135], ["Ti", 0.5871, 0.4473, 0.8668], ["O", 0.8164, 0.1662, 0.9596], ["O", 0.4079, 0.3036, 0.7323], ["O", 0.2615, 0.4629, 0.8043], ["Ti", 0.6774, 0.1625, 0.9405], ["O", 0.531, 0.5467, 0.7872], ["Zr", 0.7807, 0.9885, 0.6969], ["Zr", 0.6746, 0.954, 0.8703], ["O", 0.062, 0.8564, 0.8966], ["O", 0.5138, 0.0047, 0.9601], ["Zr", 0.8267, 0.5073, 0.9318], ["O", 0.8462, 0.1714, 0.727], ["O", 0.3081, 0.978, 0.7862], ["O", 0.484, 0.5382, 0.8495], ["O", 0.8254, 0.9018, 0.8964], ["Ti", 0.1455, 0.5353, 0.8122], ["Zr", 0.1124, 0.8444, 0.8054], ["Zr", 0.4338, 0.7428, 0.7382], ["O", 0.9743, 0.4467, 0.8367], ["Ti", 0.1653, 0.5409, 0.7002], ["O", 0.8241, 0.1555, 0.6682], ["Zr", 0.6873, 0.6577, 0.7016], ["Zr", 0.7998, 0.8009, 0.9347], ["O", 0.0356, 0.4602, 0.781], ["O", 0.2416, 0.6234, 0.8582], ["O", 0.6029, 0.9394, 0.7261], ["O", 0.3913, 0.1664, 0.6732], ["O", 0.7818, 0.894, 0.8409], ["O", 0.7864, 0.6408, 0.9037]]}, "definitions": "The barrier for holes is the channel's valence edge less the insulator's, and that for electrons is the insulator's conduction edge less the channel's. By our own rule, the glass's valence edge passes over one filled level for every 20 anions, which in oxides usually puts it 0.2 to 0.7 eV under the highest, and with nitrogen can put it further. Its conduction edge passes over up to as many empty levels that are spread over fewer than ten atoms.", "run_times": ["r²SCAN and HSE06 on the channel's crystal (4 atoms): 11 s on 16 vCPUs (Intel Xeon).", "melt, quench and vibrations of the glass with PET-MAD, 6 runs (105 atoms): 2,358 to 2,592 s each on 4 vCPUs (AMD EPYC).", "r²SCAN relaxation of the glass in the DFT code, 6 runs (105 atoms): 241 to 847 s each on 16 vCPUs (AMD EPYC, Intel Xeon).", "levels of the glass in the DFT code, once with HSE06 and twice with dielectric-dependent PBE0, 6 runs (105 atoms): 270 to 961 s each on 16 vCPUs (AMD EPYC, Intel Xeon).", "melt and quench of the insulator on the channel with PET-MAD, 10 runs (282 atoms): 714 to 2,606 s each on 16 vCPUs (AMD EPYC, Intel Xeon).", "r²SCAN relaxation of the stack in the DFT code, 10 runs (372 atoms): 401 to 894 s each on 16 vCPUs (AMD EPYC, Intel Xeon)."]}